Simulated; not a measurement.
{"formula": "MnCu3", "space_group": "Pm-3m", "property": "lattice thermal conductivity", "of": {"temperature_K": 600}, "method": {"name": "the phonons' Boltzmann equation with three-phonon, four-phonon and isotope scattering but none by electrons or spins, and wave-like tunnelling between branches, on forces from r²SCAN", "program": "The DFT code, phono3py 4.13 and FourPhonon 1.3, with our own scripts for the force constants", "known_error": "In our test on six metals, against the lattice's part in published calculations that have the electrons' scattering, three came within 15% and three were about 2 to 4 times too high, and four carbides and nitrides that we checked for their high values were 4 to 9 times too high."}, "notes": ["The conductivity is the ordered model's. Scattering by disorder is left out, so the disordered alloy's may be several times lower, above all where it mixes unlike masses.", "The conductivity is a mean over directions, for the perfect lattice as it is at 0 K, whether or not that survives to this temperature.", "The force constants were fitted to the forces in 54 randomly displaced supercells, without the long-range forces of Born charges, which need a gap.", "In r²SCAN the crystal has no gap, or one of under 0.1 eV. Heat that electrons carry, which is most of a good metal's, is left out, and so is their scattering of phonons. In our test, InAs, InSb and black phosphorus, whose calculated gaps are under 0.1 eV, came within 13% of their measured conductivities. Cu, TiC and θ-TaN came within 15% of the lattice's part in published calculations that have that scattering, but W was 4 times as high. Al was about 2 to 3.5 times as high as published even without it. TiN, HfN, TaC and NbC, which were checked for their high values, were 4 to 9 times as high as published lattice parts.", "The strongest bonds set the cubic forces' share, which says little of a loosely held atom.", "The carriers' medians are weighted by the heat that each mode carries, and that of the free path needn't be the product of the other two. These medians follow whichever modes still carry the heat, so more scattering can raise them.", "Branches are counted from the lowest at each wavevector.", "The phonons' mesh has 3,375 wavevectors, and a listed mode's share of the heat is that of all its equivalent wavevectors together. The modes nearest Γ also stand for the longer waves that the mesh misses, so their shares, and those of the lowest frequencies, depend on the mesh. The four-phonon rates are sampled at random, so the lifetime and share of a mode that is scattered mostly that way can be far off.", "Tunnelling between branches is in the conductivity, and is left out of the shares of the heat and of the medians. Tunnelling isn't calculated again for any figure in grains, with one isotope or without four-phonon scattering.", "The grains' walls are taken to scatter every phonon.", "The heat capacity and the diffusivity too are the vibrations' alone.", "The supercells' electrons are smeared by 0.2 eV, which weakens any anomaly that comes from the Fermi surface.", "Wavevectors q are in the reciprocal axes of the conventional cell.", "The remaining notes are on the crystal's structure and ground state.", "r²SCAN can give a metal moments that are too large, or that the real one lacks, and can choose the wrong order."], "caution": "Some of these results are doubtful; see the notes after them.", "values": {"conductivity_W_per_m_K": 3.0, "isotopically_pure_conductivity_W_per_m_K": 3.0, "conductivity_in_100_nm_grains_W_per_m_K": 2.8, "lattice_thermal_diffusivity_mm2_per_s": 0.92, "isochoric_heat_capacity_MJ_per_m3_K": 3.29, "heat_carriers": {"median_free_path_nm": 3.1, "median_speed_km_per_s": 2.5, "median_lifetime_ps": 1.3, "percent_of_heat_capacity_that_carries_half_the_heat": 4.4}, "frequency_below_which_heat_is_carried_cm-1": {"50%": 95, "90%": 165}, "percent_of_heat_by_frequency_cm-1": {"0 to 20": 3, "20 to 40": 10, "40 to 60": 15, "60 to 80": 12, "80 to 100": 11, "100 to 120": 13, "120 to 140": 14, "140 to 160": 10, "160 to 180": 6, "180 to 200": 1, "over 200": 4}, "percent_of_heat_by_branch": {"1": 21, "2": 20, "3": 31, "4": 6, "5": 6, "6": 3, "7 to 12": 14}, "modes_that_carry_the_most_heat": [{"branch": 3, "at": "q = (1/15, 0, 0)", "equivalent_wavevectors": 6, "frequency_cm-1": 27, "speed_km_per_s": 4.4, "lifetime_ps": 22, "percent_of_heat": 4.3}, {"branch": 3, "at": "q = (1/15, 1/15, 0)", "equivalent_wavevectors": 12, "frequency_cm-1": 43, "speed_km_per_s": 5.0, "lifetime_ps": 7.4, "percent_of_heat": 3.1}, {"branch": 3, "at": "q = (2/15, 1/15, 0)", "equivalent_wavevectors": 24, "frequency_cm-1": 65, "speed_km_per_s": 4.7, "lifetime_ps": 3.7, "percent_of_heat": 2.2}, {"branch": 1, "at": "q = (2/15, 1/15, 0)", "equivalent_wavevectors": 24, "frequency_cm-1": 30, "speed_km_per_s": 3.2, "lifetime_ps": 6.3, "percent_of_heat": 1.8}, {"branch": 2, "at": "q = (1/15, 1/15, 0)", "equivalent_wavevectors": 12, "frequency_cm-1": 27, "speed_km_per_s": 3.1, "lifetime_ps": 8.5, "percent_of_heat": 1.4}, {"branch": 3, "at": "q = (1/15, 1/15, 1/15)", "equivalent_wavevectors": 8, "frequency_cm-1": 55, "speed_km_per_s": 5.1, "lifetime_ps": 4.8, "percent_of_heat": 1.3}, {"branch": 1, "at": "q = (1/15, 0, 0)", "equivalent_wavevectors": 6, "frequency_cm-1": 19, "speed_km_per_s": 3.1, "lifetime_ps": 13, "percent_of_heat": 1.3}, {"branch": 2, "at": "q = (1/15, 0, 0)", "equivalent_wavevectors": 6, "frequency_cm-1": 19, "speed_km_per_s": 3.1, "lifetime_ps": 13, "percent_of_heat": 1.3}], "heat_capacity_weighted_anharmonic_linewidth_percent_of_frequency": 4.4, "cubic_forces_at_classical_thermal_displacements_percent_of_harmonic": 26, "four_phonon_percent_of_heat_carrying_phonons_scattering": 22, "tunnelling_percent_of_conductivity": 9}, "structure": {"cell": {"a": 3.673}, "sites": [["Mn", "1a", 0, 0, 0], ["Cu", "3c", 0, 0.5, 0.5]], "relaxed_in": "r²SCAN", "starting_structure": "an ordered model of a disordered alloy, made by putting other elements into a structure from the Materials Project or the Crystallography Open Database and relaxing it with the learned potential PET-OMat"}, "ground_state": {"method": "r²SCAN", "program": "dft", "energy_above_hull_meV_per_atom": 51, "magnetic_order": "antiferromagnetic"}, "notes_on_the_results": {"notes": ["The forces are those of the antiferromagnetic state that was calculated, at 0 K. Its spins then have less symmetry than the crystal, so the fit averages the force constants over their domains, and misses the harmonic forces by 1.6%. Heat that the spins carry is left out, and so is their scattering of phonons. That scattering would lower the lattice's part, above all where the spins are disordered.", "The conductivity would be 35% higher without four-phonon scattering, and 3% lower in the relaxation-time approximation.", "Our own correction for the longest sound waves, which phono3py's mesh samples poorly, gives 5% of the conductivity.", "At 600 K its phonons are strongly damped. Heat then also shifts their frequencies, which is left out, and can change the value by a third or more.", "A separate calculation of its harmonic spectrum, by frozen waves, found no imaginary mode at its own wavevectors.", "The remaining notes are on the crystal's structure and ground state.", "Another structure of this formula, one from the Materials Project in space group P6_3/mmc, lies 16 meV per atom below the crystal.", "In its magnetic order, a distortion strains the crystal by up to 1.4%, which is averaged out in the structure that is given."]}, "run_times": {"this_property": ["Drawing of randomly displaced supercells: 1 s on 4 vCPUs (AMD EPYC).", "r²SCAN single point, 58 runs (spin-polarised): from 25 s (24 atoms, 63 k-points) to 3.8 min (40 atoms, 42 k-points) on 16 vCPUs, summing to 63 min.", "phono3py and FourPhonon, phonon Boltzmann transport with three-phonon scattering and randomly sampled four-phonon processes, after a fit of force constants to given forces (4 atoms, 3,375 three-phonon q-points): 72 s on 16 vCPUs (Intel Xeon).", "Together these used 17 vCPU-hours."]}}